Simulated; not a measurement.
{"material": "amorphous Si₅₀Ti₂₅Zr₂₅ oxide", "nominal_atomic_percent": {"O": 66.67, "Si": 16.67, "Ti": 8.33, "Zr": 8.33}, "how_its_cells_were_made": "The learned potential PET-MAD-S 1.6 cooled 6 melts of about 100 atoms (starting temperature 3600 to 4300 K) at 79 to 95 K/ps, with its pressure corrected to DFT's, to 45% of their starting temperature, and then to 300 K in a few ps. VASP, in r²SCAN+rVV10 without spin, then relaxed each glass's atoms and volume at 0 K. Springs kept the hot anions from pairing. So fast a quench leaves more disorder than a real glass has, and the composition may really crystallise or unmix.", "cell": "Number 1 of 6. One cell's values scatter about the glass's.", "atoms_in_the_cell": {"O": 66, "Si": 17, "Ti": 8, "Zr": 8}, "structure": {"method": "A learned potential's quench, last relaxed in r²SCAN+rVV10 by our DFT code.", "cubic_cell_side_angstrom": 11.063, "positions_angstrom": {"O": [[2.18, 10.76, 9.01], [2.6, 8.89, 7.17], [5.83, 0.8, 0.06], [5.07, 6.02, 2.82], [4.84, 8.03, 9.94], [6.68, 7.63, 7.69], [1.61, 8.87, 1.02], [10.24, 3.43, 9.08], [6.66, 10.85, 2.75], [4.34, 6.29, 8.37], [9.27, 7.84, 6.82], [9.84, 0.26, 10.06], [1.38, 4.83, 9.07], [8.69, 7.28, 9.42], [0.72, 6.56, 0.17], [3.46, 10.75, 0.26], [8.5, 4.76, 10.64], [0.08, 9.71, 8.08], [8.71, 0.6, 6.25], [4.97, 4.79, 5.48], [3.03, 4.09, 3.18], [10.5, 8.85, 10.51], [3.89, 10.45, 3.46], [6.31, 4.15, 8.08], [1.32, 2.51, 7.8], [1.96, 3.9, 0.79], [8.53, 5.63, 7.35], [4.51, 8.47, 1.62], [0.09, 10.65, 2.8], [6.75, 0.95, 8.35], [1.12, 0.78, 0.09], [6.26, 1.0, 5.45], [6.52, 2.3, 2.0], [11.01, 4.65, 6.86], [3.53, 3.82, 7.8], [2.51, 5.58, 5.56], [10.23, 2.94, 0.66], [5.96, 8.3, 3.76], [3.08, 1.93, 9.73], [11.02, 8.05, 3.18], [8.69, 9.88, 8.42], [3.88, 2.21, 1.55], [1.31, 2.1, 2.51], [10.28, 9.74, 5.2], [3.8, 1.33, 7.27], [2.93, 7.26, 3.67], [8.66, 0.79, 1.25], [8.02, 2.53, 10.09], [4.91, 10.21, 8.84], [4.11, 7.29, 6.09], [8.52, 7.97, 3.52], [1.74, 8.21, 9.5], [9.49, 6.43, 1.68], [7.86, 3.13, 5.72], [1.69, 9.29, 4.46], [8.33, 1.5, 3.78], [5.12, 9.89, 6.35], [0.69, 7.25, 6.17], [3.63, 5.87, 10.9], [6.82, 7.39, 1.37], [7.16, 9.71, 10.73], [5.45, 3.35, 10.82], [7.17, 6.46, 5.2], [7.5, 9.32, 5.45], [6.28, 5.85, 10.26], [9.97, 5.96, 4.4]], "Si": [[0.44, 3.84, 8.17], [1.66, 9.39, 8.37], [9.78, 7.01, 3.15], [10.07, 9.91, 9.31], [5.58, 7.47, 2.35], [7.36, 7.92, 4.61], [8.21, 7.17, 7.9], [0.14, 9.51, 3.92], [0.86, 8.13, 10.88], [2.53, 3.01, 2.03], [7.81, 1.57, 5.32], [2.49, 0.53, 10.36], [9.4, 3.37, 10.46], [4.78, 6.42, 9.94], [7.57, 1.08, 2.39], [2.92, 2.36, 8.15], [5.36, 2.15, 0.86]], "Ti": [[10.3, 6.19, 6.18], [3.8, 5.3, 6.83], [5.34, 0.37, 7.46], [9.02, 9.88, 6.47], [3.75, 5.49, 3.99], [2.33, 7.69, 5.54], [1.91, 5.26, 10.74], [6.76, 4.01, 9.8]], "Zr": [[6.99, 4.75, 6.28], [7.79, 0.4, 10.05], [10.89, 1.16, 1.46], [5.59, 10.41, 4.37], [4.8, 8.39, 7.74], [8.21, 6.68, 0.17], [2.75, 9.08, 2.6], [5.2, 9.8, 10.95]]}}, "density": {"method": "The volume that VASP's r²SCAN+rVV10 gave after the learned potential's quench.", "known_error": "It was 4% from the measured density (root mean square) in 45 oxide glasses and dense films.", "g_per_cm3": 3.24}, "thermal_conductivity": {"method": "Calculated by the harmonic theory of Allen and Feldman, in r²SCAN+rVV10 without spin, by our plane-wave PAW DFT code. That relaxed the cell's atoms again at its volume, to 0.003 eV/Å, and found its force constants by perturbation theory, at 500 eV and Γ. They were interpolated to 4×4×4 wavevectors, with the long-ranged forces of the Born charges. A mode's diffusivity sums its couplings to the others by the heat flux, and we gave that sum's delta function a Gaussian's standard deviation of 1.3 meV, which is four spacings of the lower half of the modes. The modes have Bose–Einstein statistics, and the structure is frozen at every temperature. Anharmonicity, the long free paths of sound waves, any electrons' heat and a film's interfaces are left out.", "known_error": "It usually reads low, and it failed its check on films. For about 55 bulk oxide glasses at room temperature, it gave a median 0.8 of the measured value, and 0.65 to 1.1 for eight in ten. About a quarter of those were measured as diffusivities, which we multiplied by our own heat capacities. For 19 oxide and nitride films the median was 0.8 too, but that range was 0.5 to 1.6, and it predicted the changes between one laboratory's films no better than assuming none. In–Zn and In–Ga–Zn oxides read 0.45 to 0.75, and no oxide of Hf or Zr could be checked. Other temperatures are nearly unchecked, and the cold values can be much lower still, as Si₃N₄'s was at 100 K.", "cautions": ["Some of these results are doubtful; see the notes after them."], "at_300_k_w_per_m_k": 0.789, "along_x_y_and_z_at_300_k_w_per_m_k": [0.827, 0.755, 0.785], "by_temperature_w_per_m_k": {"100 K": 0.418, "150 K": 0.563, "200 K": 0.662, "250 K": 0.735, "300 K": 0.789, "400 K": 0.864, "500 K": 0.911, "600 K": 0.941}, "notes_on_the_results": {"cautions": ["In this cell, some interpolated modes away from Γ are imaginary, and are left out."]}}, "dielectric_response": {"method": "Perturbation theory in r²SCAN+rVV10 by our DFT code, on a shifted 2×2×2 mesh, with the ions' part from the harmonic modes at Γ. One soft mode can dominate that part in a cell.", "known_error": "These weren't themselves checked against measurements. In 356 oxide cells both constants were a median 2% above those of a method in VASP, whose static constant erred by about 25% against measured oxides. That one was 1.6 to 1.8 times too high for five of nine films with much La or Zr, and only 0.4 to 0.6 of the four highest measured constants, those of Nb₂O₅, SrTa₂O₆, LaLuO₃ and a bismuth borate.", "electronic_dielectric_constant": 3.21, "static_dielectric_constant": 9.67, "mean_born_charges_e": {"O": -2.04, "Si": 3.65, "Ti": 4.14, "Zr": 4.9}}, "run_times": ["r²SCAN+rVV10 relaxation, perturbation theory with a field and Allen–Feldman sums in our DFT code (99 atoms): 483 s on 16 vCPUs (AMD EPYC)."]}